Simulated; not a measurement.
{"formula": "PbMoO4", "space_group": "I4_1/a", "property": "the elastic constants, and the bulk, shear and Young's moduli", "method": {"name": "small strains, starting from the crystal as relaxed in BEEF-vdW", "program": "VASP 6.6.1", "run_in": "BEEF-vdW", "as_run": ["VASP strained the relaxed crystal, in BEEF-vdW."], "in_general": "The cell is strained slightly along each independent direction, its atoms are relaxed, and the elastic constants are read from the stresses, in the ground state's own method and magnetic order. The moduli are Hill's means for a dense polycrystal at 0 K. They say how a perfect crystal gives at first, and nothing of when it yields or breaks. Our DFT code, VASP or ABINIT gives the forces and stresses, and our own scripts fit the constants to them. Outside our DFT code they also relax the atoms, and they correct VASP's stress for its cutoff."}, "notes": ["VASP strained the relaxed crystal, in BEEF-vdW."], "values": {"bulk_modulus_in_GPa": 60, "shear_modulus_in_GPa": 22, "Young's_modulus_in_GPa": 59}, "structure": {"origin_choice": 2, "cell": {"a": 5.54, "c": 12.447}, "sites": [["Pb", "4a", 0, 0.25, 0.125], ["Mo", "4b", 0, 0.25, 0.625], ["O", "16f", 0.1324, 0.0156, 0.7042]], "relaxed_in": "BEEF-vdW", "starting_structure": "a measured one from the Crystallography Open Database"}, "notes_on_the_results": {"notes": ["Elastic constants in GPa (atoms relaxed under strains of about 1%, x along a and y in the plane of a and b): C₁₁ = 92.2, C₁₂ = 54.4, C₁₃ = 43.2, C₃₃ = 79.7, C₄₄ = 22.8, C₆₆ = 30.9, C₁₆ = −11.0.", "A polycrystal, by Hill's mean: bulk modulus 60.2 GPa, shear modulus 22.1 GPa, Young's modulus 59.1 GPa, Poisson's ratio 0.34."]}, "run_times": {"this_calculation": ["The learned potential PET-OMat, finite-difference Hessian to precondition DFT's relaxation, 5 runs (12 atoms): 7 to 11 s each on 4 vCPUs (AMD EPYC), summing to 48 s.", "VASP, BEEF-vdW relaxation in a fixed cell for the elastic constants, 5 runs (12 atoms, 128 k-points): from 2.1 min (1 step) to 19 min (5 steps) on 16 vCPUs (AMD EPYC), summing to 59 min.", "Together these used 16 vCPU-hours."]}}